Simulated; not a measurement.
{"formula": "Zr2RhPd5", "space_group": "Pbam", "property": "orbital make-up of the electronic states", "method": {"name": "r²SCAN, with Löwdin's projections of the states", "program": "our DFT code", "known_error": "In our tests on 61 crystals, our DFT code and VASP agreed within 0.05 eV on a centre and 1 point on a share nine times in ten, but another choice of orbitals often changes a share by 10 to 60% of itself, and typically moves a centre by 0.1 eV, or by 0.3 for an early metal's d and 0.7 for a metal's p."}, "notes": ["Our DFT code projects the states on free atoms' orbitals, made orthogonal by Löwdin's method, and our own script averages over energy, so counts and shares are approximate.", "A shell's centre is the mean energy of the middle 80% of its filled states, over all its element's atoms, and its marks are the means around their 10% and 90% points. Its count includes its share of the bonds, so a formally empty shell has one too.", "Energies are from the Fermi level, and states are counted down to −12 eV, or −17 for Zr 4d. A shell may have gaps between its marks, so its centre is a mean and needn't be a level. Weight in a distant band can pull a mark far out, and the centre too.", "Densities of states are of both spins, and are converged to about 5%, except beside narrow peaks and in dips. Those at the Fermi level are averaged over about 0.1 eV, so beside a steep edge they take in its tail.", "The rest of the states lies in shells that aren't named, such as most elements' outer s, or in no orbital, as between the atoms. Most metals' empty p shells aren't projected on, so their neighbours' counts and shares take in part of that weight."], "values": {"filled_shells": {"Zr 4d": {"electrons_per_atom": 2.8, "centre_eV": -3.01, "lower_mark_eV": -5.0, "upper_mark_eV": -0.6}, "Rh 4d": {"electrons_per_atom": 8.4, "centre_eV": -2.25, "lower_mark_eV": -4.5, "upper_mark_eV": -0.6}, "Pd 4d": {"electrons_per_atom": 9.3, "centre_eV": -3.09, "lower_mark_eV": -4.8, "upper_mark_eV": -1.2}}, "states_at_the_fermi_level_per_eV_per_atom": 0.35, "mean_states_per_eV_per_atom_in_ranges_from_the_fermi_level": {"−1.5 to 0 eV": 0.94, "−0.3 to 0 eV": 0.6, "0 to 0.3 eV": 0.19, "0 to 1.5 eV": 0.15}, "shares_at_the_fermi_level_percent": {"Pd 4d": 41, "Rh 4d": 25, "Zr 4d": 15, "the rest": 19}, "states_at_the_fermi_level_per_eV_per_atom_of_its_element": {"Zr 4d": 0.21, "Rh 4d": 0.69, "Pd 4d": 0.23}}, "structure": {"cell": {"a": 5.666, "b": 11.325, "c": 3.95}, "sites": [["Zr", "4g", 0.2351, 0.1201, 0], ["Rh", "2b", 0, 0, 0.5], ["Pd", "2d", 0, 0.5, 0.5], ["Pd", "4g", 0.2423, 0.3734, 0], ["Pd", "4h", 0.0114, 0.7496, 0.5]], "relaxed_in": "r²SCAN", "starting_structure": "a calculated one from the Alexandria database"}, "ground_state": {"method": "r²SCAN", "program": "our DFT code", "energy_above_hull_meV_per_atom": 0, "magnetic_order": "none"}, "notes_on_the_results": {"notes": ["Within 1.5 eV of the Fermi level the density of states, per eV and atom and averaged over about 0.1 eV, is highest (1.29) at the lower end of that range. Within 1.5 eV of the Fermi level it is lowest (0.042) at +1.00 eV."]}, "run_times": {"this_property": ["Our DFT code, r²SCAN single point with density of states (16 atoms, 252 k-points, 1,224-point k-mesh for the density of states): 1.8 min on 16 vCPUs (Intel Xeon)."]}}